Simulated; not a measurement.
{"formula": "HgPbP14", "space_group": "Pnma", "property": "point defect", "of": {"defect": "Hg vacancy"}, "method": {"name": "HSE06 supercell at one k-point, with the atoms held where r²SCAN left them after a search in PBEsol, and corrected for its size", "program": "VASP 6.6.1, with our DFT code for the band gap and the permittivities, and pydefect 0.10.1 for the correction"}, "notes": ["Charges from +2 to −2 were calculated, in a supercell of 64 atoms whose images lie 9.9 Å apart. There, at one mean-value k-point, away from Γ, VASP relaxed 16 defect structures with PBEsol, and then, with r²SCAN, the best at each charge that the defect held. A relaxation stops, often at its first step in the second functional, once it is predicted to gain under 4 meV more in the first or 8 meV in the second, and that gain is counted. One that runs out of steps may have up to 50 meV left. The size correction (after Kumagai and Oba) uses a static permittivity of 11.0 to 18.9 by axis.", "Only the nearest neighbours are listed, so longer bonds may be left out."], "caution": "Some of these results are doubtful; see the notes after them.", "structure": {"cell": {"a": 13.229, "b": 9.874, "c": 11.041}, "sites": [["Hg", "4c", 0.1851, 0.25, -0.0004], ["Pb", "4c", 0.3256, 0.25, 0.5917], ["P", "4c", 0.0279, 0.25, 0.8395], ["P", "4c", 0.0887, 0.25, 0.3936], ["P", "4c", 0.3276, 0.25, 0.8464], ["P", "4c", 0.4502, 0.25, 0.2233], ["P", "8d", 0.0249, 0.5766, 0.8472], ["P", "8d", 0.0799, 0.5784, 0.4107], ["P", "8d", 0.0598, 0.0831, 0.7128], ["P", "8d", 0.1387, 0.0484, 0.1357], ["P", "8d", 0.1788, 0.0771, 0.326]], "relaxed_in": "r²SCAN", "starting_structure": "a measured one from the Crystallography Open Database"}, "values": {"host_band_gap_eV": 2.04, "stable_charges": null, "transition_levels": [{"charges": "+1/0", "above_valence_band_eV": null, "below_conduction_band_eV": null}, {"charges": "0/-2", "above_valence_band_eV": 0.97, "below_conduction_band_eV": 1.07}]}, "ground_state": {"method": "r²SCAN", "program": "our DFT code", "energy_above_hull_meV_per_atom": 0, "magnetic_order": "none"}, "notes_on_the_results": {"notes": ["VASP then ran HSE06 on five of the defect's structures and on the perfect cell, with the atoms held. Those are the states that were stable in r²SCAN or might become so, and the hybrid hasn't tested any other charge. The valence-band top is the perfect cell's highest level, moved by r²SCAN's step from its k-point to the true top, and the gap of 2.0 eV is HSE06's by our DFT code. These values leave out spin–orbit coupling, which narrows the ground state's gap by 0.03 eV.", "A carrier is widely spread in the hybrid. In so small a cell its exchange with itself and the size correction then make its level too deep, so that isn't settled.", "A charge of +2 isn't counted, since its last carriers may belong to the host, and stay near the defect only in so small a cell. But it may be a real state of the defect.", "As the Fermi level rises through the gap, the defect's charge seems to go from +2 to +1, then 0, then −2. (+2/+1) isn't settled, and came out 0.22 eV above the valence-band top and 1.82 eV below the conduction-band bottom. (+1/0) isn't settled, and came out 0.30 eV above the valence-band top and 1.74 eV below the conduction-band bottom. (0/−2) lies 0.97 eV above the valence-band top and 1.07 eV below the conduction-band bottom. It takes more than one electron at once (negative U), and there the charge −1 lies 0.11 eV higher.", "Counting from the valence-band top, the study from r²SCAN's energies, in the same gap, has (0/−2) at 0.93 eV.", "At a charge of 0, one P atom nearby moves 1.0 Å, and then has 3 P at 2.25 to 2.33 Å, while 2 other P atoms move 0.6 to 0.8 Å. At a charge of +1, with one unpaired electron and 59% of the atoms' spin on three P and one Pb, one P atom nearby moves 1.0 Å, and then has 3 P at 2.25 to 2.34 Å, while 4 other P atoms move 0.5 to 0.8 Å. At a charge of −2, its 4 nearest P (at first 2.53 to 2.73 Å away) move about 0.1 Å inwards. At a charge of +2, one P atom nearby moves 1.0 Å, and then has 3 P at 2.25 to 2.35 Å, while 4 other P atoms move 0.6 to 0.8 Å.", "At a charge of +1 a carrier has a wide orbital, which in so small a cell gains up to 0.09 eV too much by exchange with itself, so it may be bound that much less.", "That near the valence-band top, and at so high a charge, (+2/+1) may not lie in the gap at all, given the error of the correction for the cell's size.", "The study in r²SCAN has these doubts, which the hybrid hasn't tested. Two or more of the vacancy's holes can bond the anions around it in many ways, and the search began from few of those. In our tests on cations' vacancies a wider one lowered some states by over 1 eV, and changed the stable charges of 25 of 38, mostly by adding a positive one low in the gap. So at the charges that hold that many holes the energy may be too high, and a stable charge or a level may be missing or wrong.", "The remaining notes are on the crystal's structure and ground state.", "The crystal's relaxation moved far from the starting structure.", "Its volume ends 6% larger than in the measured structure from which it began, which is beyond the usual error.", "Spin–orbit coupling narrows the gap in r²SCAN little, if at all. In our tests on such compounds of Pb, Bi or Po, that gap was typically 20 to 30% narrower than HSE06's, which may itself be too wide."], "on_the_method": {"known_error": "This sort of defect wasn't checked systematically, but donors' levels deeper than 0.1 eV were 0.3 eV from measured ones on average, and anion vacancies' 0.5 eV."}}, "run_times": {"this_property": ["Our DFT code, r²SCAN single point (64 atoms, 8 k-points): 16 s on 16 vCPUs (AMD EPYC).", "Our DFT code, HSE06 single point with band energies (64 atoms, 4 k-points, bands at 2 k-points): 8.0 min on 32 vCPUs (AMD EPYC).", "Our DFT code, r²SCAN single point with band energies (64 atoms, 3×3×3 k-mesh, bands at 4 k-points): 22 s on 16 vCPUs (AMD EPYC).", "Our DFT code, r²SCAN DFPT Γ-point phonons, permittivity and Born charges with their ground state (64 atoms, 18 k-points, further k-points of its own for the field's response): 14 min on 16 vCPUs (AMD EPYC).", "pydefect, finite-size charge corrections, 21 runs: 2 to 3 s each on 4 vCPUs, summing to 45 s.", "Its runs, timed or not, include those on the perfect crystal, and the semilocal search for the defect's structures."]}}